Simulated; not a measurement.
{"step": "AlCpCl* → AlCl* + (Cp)*", "abbreviations": {"Cp": "cyclopentadienyl, C5H5"}, "face": "D0₂₃-ZrAl₃(110)", "about": "Part of a network of reactions for the thermal atomic layer deposition of ZrAl3 on itself. The slab was cut from the crystal at rev-vdW-DF2's lattice (a = 4.007, c = 17.296 Å), and is 8.6 Å thick, with its lowest 57% of atoms held and Al outermost. In rev-vdW-DF2 it had the lowest surface energy of 26 endings of 5 low-index faces that aren't polar, each in its smallest cell, at chemical potentials midway between those of the film's equilibria with its two neighbouring solids. In rev-vdW-DF2's tests of this slab with Cl, CO and an adatom, a finer k-mesh than the energies' moved an energy of adsorption by up to 0.03 eV (1.9%), a wider cell (where the site was the same) by 0.01 eV (0.7%), and more held layers by 0.05 eV (3.6%), where the percentages are of those energies' mean size. The film is taken to be this form of the crystal, though it may grow in another, or be amorphous.", "method": "Plane-wave PAW DFT in our DFT code. rev-vdW-DF2 made the structures and vibrations, from starts that learned potentials proposed, and r²SCAN+rVV10, optB88-vdW and RPBE are single points on those structures. optB88-vdW is close kin to rev-vdW-DF2, so their agreement shows little, and RPBE has no dispersion, so it binds large fragments too weakly. A star marks what is adsorbed. Each fragment is alone in its cell on a clean face, where a film that grows is crowded and rough. Energies are electronic, with no zero-point energy unless they say so. The slab is Al66Zr18, with its lowest 48 atoms held, in a cell of 1.47 nm² by 25 Å, with a dipole correction. Its k-mesh is 2×2 shifted for structures and 3×3 shifted for energies, which are extrapolated from a Gaussian smearing of 0.2 eV. Each energy had a search for lower electronic states. rev-vdW-DF2's also tested for a magnet, and the other methods have spin only where it found one. Wavenumbers are with the slab held still, so by the reduced mass the stretch of a bond to one of its atoms is too low, by up to about half where that atom is much the lighter. Reactants and products are each at their lowest found, and apart, from runs that aren't among those timed here. Atoms count as bonded within 1.22 times the sum of their covalent radii plus 0.1 Å, and hollows of different stacking aren't told apart.", "search": "The learned potential PET-MAD began 32 scans, and refined the lowest, which it also tried at 24 other places. Another learned potential climbed from 32 copies of the lowest tops. DFT tried 1 of the lowest paths, and a lower one may exist. Moves between sites and conformers are taken to be faster than the step. One calculator jumped between all these structures, which is the likely cause of any warning on its trajectory's energy.", "known_errors": ["Against 15 barriers of small molecules on Ru, Rh, Ir and NiAl, derived from measurements (three are those of functionals that match molecular beams, one of them RPBE), the mean absolute error was 0.41 eV (46% of the mean size) in rev-vdW-DF2, 0.50 (55%) in r²SCAN+rVV10, 0.35 (39%) in optB88-vdW and 0.16 (18%) in RPBE. On average rev-vdW-DF2 put the 7 from the gas 0.56 eV (77%) too low, the 5 splittings on the surface 0.29 eV (31%) too low and the 3 recombinations 0.28 eV (22%) too high. In rev-vdW-DF2, 29 differences between them of over 0.2 eV (0.87 on average) were 58% off, and 86% had the right sign. So rev-vdW-DF2 missed our pass mark (0.2 eV and 25%, with differences under 50% off and 85% right in sign). RPBE met it. Trends between faces are barely tested. No measured case had a halogen, a precursor or a large ligand, or was on Mo or a silicide.", "In all 26 whole reactions that were checked against tabulated enthalpies (of metal halides, carbonyls and RuO₄), all four methods put the way from the gaseous precursor to the film too far uphill, by a mean 1.6 to 1.9 eV a molecule (47% to 57% of the mean size). Their spread doesn't show this error, and how it's shared among the steps is unknown.", "A random 162 steps were searched again on PET-MAD alone, about three times as hard and from another seed. In rev-vdW-DF2 its top was over 0.1 eV lower (about 14% of a typical barrier) in 24, and that much higher in 11. Only 10 of the lower ones were converged saddles that lead to the products, and those were at most 0.5 eV lower.", "As a test of the program alone, VASP made r²SCAN+rVV10 single points on the same structures for 1099 steps of smaller fragments without spin. Its barriers differed from our DFT code's by a mean 0.004 eV (0.6% of their mean size), and by at most 0.03."], "outcome": "The top is a saddle that was converged on DFT's forces, with a negative curvature along its mode. DFT relaxations from its two sides gave the structures before and after it. Those could stop at 0.05 eV/Å, so either may be a shelf and no true minimum.", "top_above_the_reactants_eV": {"rev-vdW-DF2": 0.35, "r²SCAN+rVV10": 0.36, "optB88-vdW": 0.34, "RPBE": 0.32, "range": "0.04 eV, 12% of their mean size (0.02 eV without RPBE)"}, "reaction_energy_eV": {"rev-vdW-DF2": 0.27, "r²SCAN+rVV10": 0.21, "optB88-vdW": 0.26, "RPBE": 0.1, "range": "0.17 eV, 81% of their mean size (0.06 eV without RPBE)", "signs": "agree"}, "rates": {"about": "By transition-state theory, at kT/h over the highest in free energy of the top and the two sides, with no tunnelling, diffusion or count of equivalent paths. Where two fragments meet, a constant is per site, and is to be multiplied by both coverages. The adsorbate's atoms vibrate harmonically on a rigid slab, with imaginary modes and those under 50 cm⁻¹ raised to that, which understates the entropy of what is loosely bound.", "°C": [200, 300, 400], "forward": {"rev-vdW-DF2_zero_point_change_to_the_top_eV": -0.03, "rev-vdW-DF2_prefactor_over_the_top_at_300_°C_per_s": "2.6e+12", "log10_rate_constant_per_s": {"rev-vdW-DF2": [9.0, 9.6, 10.1], "r²SCAN+rVV10": [8.9, 9.5, 9.9], "optB88-vdW": [9.1, 9.7, 10.1], "RPBE": [9.3, 9.8, 10.2], "range": [0.4, 0.3, 0.3], "range_without_RPBE": [0.2, 0.2, 0.2]}}, "backward": {"rev-vdW-DF2_zero_point_change_to_the_top_eV": -0.01, "rev-vdW-DF2_prefactor_over_the_top_at_300_°C_per_s": "8.3e+11", "log10_rate_constant_per_s": {"rev-vdW-DF2": [11.3, 11.4, 11.5], "r²SCAN+rVV10": [10.5, 10.7, 10.9], "optB88-vdW": [11.2, 11.3, 11.4], "RPBE": [9.7, 10.1, 10.4], "range": [1.6, 1.3, 1.1], "range_without_RPBE": [0.8, 0.7, 0.6]}}}, "in_rev-vdW-DF2": {"apart": {"AlCpCl*": "Al to 4 Al and 1 Zr; Cl to 1 Al", "AlCl*": "Al to 5 Al", "(Cp)*": "C to 1 Al (×2)"}, "along_the_path": {"before": {"eV_against_the_top_on_the_structures_mesh": -0.29, "parting_Al1–C6_Å": 2.42, "bonded": "Al to 4 Al and 1 Zr; C to 1 Al; Cl to 1 Al"}, "top": {"eV_against_the_top_on_the_structures_mesh": 0.0, "parting_Al1–C6_Å": 2.45, "bonded": "Al to 4 Al and 1 Zr; C to 1 Al (×2)"}, "after": {"eV_against_the_top_on_the_structures_mesh": -0.08, "parting_Al1–C6_Å": 3.51, "bonded": "Al to 3 Al and 1 Zr; C to 1 Al (×2)"}}, "at_the_top": {"bonds_to_the_slab_Å": {"Al1–Zr(s)": [2.69], "Al1–Al(s)": [2.9, 2.92, 3.04, 3.06], "C8–Al(s)": [2.28], "C10–Al(s)": [2.39]}, "own_bonds_Å": {"C2–C4": 1.41, "Al1–C6": 2.45, "C4–C6": 1.42, "C6–C8": 1.44, "C2–C10": 1.42, "C8–C10": 1.45, "Al1–Cl12": 2.17}, "bader_charge_e": -0.87, "bader_charges_e": {"Al1": 0.76, "C2": -0.05, "C4": -0.08, "C6": -0.29, "C8": -0.36, "C10": -0.31, "Cl12": -0.82}, "work_function_eV": {"clean": 4.21, "with_it": 4.12}, "d_band_centre_of_the_bonded_atoms_when_clean_eV": 1.24, "largest_move_of_a_slab_atom_Å": 0.16, "wavenumbers_cm-1": "12i 40 69 78 88 118 133 146 197 216 238 465 571 575 696 736 751 779 819 846 872 971 991 1038 1056 1086 1228 1316 1335 1395 1408 3065 3072 3102 3118 3133", "structure_Å": "Al1 0.00 0.00 1.21; C2 -1.68 -3.25 2.62; H3 -2.72 -3.57 2.68; C4 -1.21 -1.95 2.91; H5 -1.81 -1.12 3.27; C6 0.20 -1.93 2.70; H7 0.90 -1.20 3.12; C8 0.61 -3.23 2.24; H9 1.61 -3.63 2.35; C10 -0.59 -4.06 2.23; H11 -0.56 -5.15 2.27; Cl12 -0.04 1.40 2.87; Zr(s) 0.23 -0.06 -1.47; Al(s) 2.77 -0.50 0.02; Al(s) 0.85 -2.55 0.08; Al(s) -2.42 0.49 -0.30; Al(s) -0.36 2.60 -0.33; Al(s) -1.30 -4.55 0.01"}}, "run_times": ["a search for a fragment's poses with the learned potential PET-MAD (96 atoms): 623 s on 16 vCPUs (Intel Xeon).", "a search for a step's saddles with the learned potential PET-MAD (96 atoms): 1,586 s on 16 vCPUs (AMD EPYC).", "rev-vdW-DF2 search for a saddle and its ends in our DFT code, with the learned potential PET-MAD choosing the steps, 2 runs (96 atoms): 170 to 1,010 s each on 16 vCPUs (AMD EPYC, Intel Xeon).", "rev-vdW-DF2 relaxation of a slab in our DFT code (84 atoms): 34 s on 16 vCPUs (Intel Xeon).", "rev-vdW-DF2 single point on a slab in our DFT code, with a search for lower electronic states, 3 runs (84 to 96 atoms): 63 to 708 s each on 16 vCPUs (AMD EPYC, Intel Xeon).", "r²SCAN+rVV10 single point on a slab in our DFT code, with a search for lower electronic states, 2 runs (84 to 96 atoms): 99 to 153 s each on 16 vCPUs (AMD EPYC).", "optB88-vdW single point on a slab in our DFT code, with a search for lower electronic states, 2 runs (84 to 96 atoms): 56 to 147 s each on 16 vCPUs (AMD EPYC, Intel Xeon).", "RPBE single point on a slab in our DFT code, with a search for lower electronic states, 2 runs (84 to 96 atoms): 26 to 31 s each on 16 vCPUs (AMD EPYC).", "searches for saddles and their ends with a learned potential, and not DFT (96 atoms): 29 s on one shared H100.", "rev-vdW-DF2 force constants of an adsorbate by finite differences in our DFT code, 2 runs (96 atoms): 529 to 1,453 s each on 16 vCPUs (AMD EPYC, Intel Xeon)."]}